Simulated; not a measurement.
{"formula": "LaYAu2Si2", "space_group": "P-3m1", "property": "relaxed structure and formation energy", "method": {"name": "r²SCAN", "program": "our DFT code", "known_error": "On alloys and other crystals with few anions or none in our tests, it missed measured formation enthalpies by 0.05 eV per atom and volumes by 1.5% on average. Its competing phases and elements may have used one too. Put on one zero, their energies agreed within 0.13 meV per atom in nine of ten, but about one magnetic run in fifty ended in another state."}, "notes": ["A learned potential took the relaxation's first steps, and DFT finished it. No distortion of lower symmetry was looked for, except any that an order of spins or orbitals brings, so the crystal may be unstable against one.", "The values with spin–orbit coupling rest on a further run, with no atom moved. All the others leave it out. In our tests on six compounds, our DFT code and VASP differed by 0.01 eV per atom on average in the coupling's effect on the formation energy.", "The hull is built from a list of measured and predicted phases of these elements, in the same method. Most of those were relaxed by a learned potential and then loosely by DFT, which in a few left the potential's cell as it was.", "In our tests the cohesive energies of 22 transition metals missed by 0.4 eV per atom on average, and a compound carries its elements' errors in proportion.", "The states at the Fermi level are averaged over about 0.1 eV.", "The formation energy is relative to double hcp La, hcp Y (ferromagnetic in r²SCAN, unlike the real metal; the moments lower that metal by about 40 meV per Y atom), fcc Au and diamond Si.", "Our list of phases has no other structure of this formula, so none was compared."], "values": {"formation_energy_eV_per_atom": -0.935, "energy_above_hull_meV_per_atom": 0, "cohesive_energy_eV_per_atom": 4.97, "band_gap_eV": 0.0, "states_at_fermi_level_per_eV_per_atom": 0.36, "unenhanced_sommerfeld_coefficient_mJ_per_K2_per_mol_of_atoms": 0.85, "density_g_per_cm3": 8.54, "volume_Å3_per_atom": 21.96, "magnetic_order": "none", "formation_energy_with_spin_orbit_eV_per_atom": -0.965, "band_gap_with_spin_orbit_eV": 0.0, "states_at_fermi_level_with_spin_orbit_per_eV_per_atom": 0.38, "dimensions_of_bonding": 3, "is_polar": false, "nearest_neighbours_Å": {"Au–Si": 2.5, "Y–Au": 3.11, "La–Si": 3.26}, "neighbours": {"La": "6 Si at 3.26 Å and 6 Au at 3.34 Å", "Y": "6 Au at 3.11 Å and 6 Si at 3.18 Å", "Au": "3 Si at 2.50 Å, 3 Y at 3.11 Å and 3 La at 3.34 Å", "Si": "3 Au at 2.50 Å, 3 Y at 3.18 Å and 3 La at 3.26 Å"}, "lowest_mixture_of_other_formulas": [{"formula": "LaAuSi", "space_group": "P6_3/mmc", "share_of_atoms": 0.5, "formation_energy_eV_per_atom": -0.94, "structure_is_by_analogy": true}, {"formula": "YAuSi", "space_group": "P6_3mc", "share_of_atoms": 0.5, "formation_energy_eV_per_atom": -0.918, "structure_is_from": "the Materials Project"}], "energy_above_that_mixture_meV_per_atom": -6}, "structure": {"cell": {"a": 4.317, "c": 8.164}, "sites": [["La", "1a", 0, 0, 0], ["Y", "1b", 0, 0, 0.5], ["Au", "2d", "1/3", "2/3", 0.2717], ["Si", "2d", "1/3", "2/3", 0.7428]], "relaxed_in": "r²SCAN", "before_relaxation": {"source": "a calculated one from the Open Quantum Materials Database", "space_group": "P-3m1", "cell": {"a": 4.347, "c": 8.098}, "sites": [["La", "1a", 0, 0, 0], ["Y", "1b", 0, 0, 0.5], ["Au", "2d", "1/3", "2/3", 0.2707], ["Si", "2d", "1/3", "2/3", 0.7426]]}}, "notes_on_the_results": {"notes": ["The relaxed crystal is itself among the listed phases, one from OQMD.", "No lower state came from starting with parallel spins."]}, "run_times": {"relaxation_and_ground_state": ["The learned potential PET-MAD, first guess at the structure, which DFT may not use (6 atoms): 13 s on 4 vCPUs (AMD EPYC).", "Our DFT code, r²SCAN single point, 5 runs (6 atoms): from 7 s (288 k-points, light settings) to 14 s (882 k-points) on 4 vCPUs (AMD EPYC), summing to 52 s.", "Our DFT code, r²SCAN relaxation (6 atoms, 375 k-points, 6 steps): 22 s on 4 vCPUs (AMD EPYC).", "Our DFT code, r²SCAN single point with band energies (6 atoms, 405 k-points, bands at 208 k-points): 19 s on 4 vCPUs (AMD EPYC).", "Our DFT code, r²SCAN single point with density of states (6 atoms, 196 k-points, 1,568-point k-mesh for the density of states): 16 s on 4 vCPUs (AMD EPYC).", "Our DFT code, r²SCAN+SOC single point with density of states (6 atoms, 196 k-points, 1,568-point k-mesh for the density of states): 14 s on 16 vCPUs (AMD EPYC).", "Together these used 12 vCPU-minutes."]}}